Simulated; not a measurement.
{"material": "amorphous Ge₀.₈Hf₀.₂O₂ on GaN", "family": "amorphous insulators on GaN and silicon carbide", "design": {"channel": "GaN", "host": "Ge", "guest": "Hf", "share": 0.2, "nitrogen": 0}, "what": "one cell of amorphous Ge₀.₈Hf₀.₂O₂", "formula": "Hf7Ge28O70", "method": "Quenched from the melt with the learned potential PET-MAD, which also gave the vibrations, and relaxed with its cell in r²SCAN (our DFT code). The gap with vibrations is from one snapshot, so its difference from the gap at rest is noisy. A gap is at Γ. It passes over one filled level for every 20 anions, and up to as many empty ones that are spread over fewer than ten atoms. The optical permittivity is from r²SCAN in VASP.", "check_against_measurements": {"summary": "Barriers for holes were compared with 18 photoemission values from three groups, mostly of simple oxides on GaN. A change of insulator within one group's values was 0.63 eV off, against 1.03 eV for predicting no change, but among the metal oxides alone it was hardly better than predicting no change. Barriers for electrons failed the same check (1.6 eV off, no better than no change), and oxynitrides, the interface's own dipole and the other properties are unchecked.", "properties": {"barrier for holes": {"bar": "missed, with an error in a change of 0.63 eV, where 0.5 was allowed and predicting no change gives 1.03", "least_change_taken_as_resolved": "0.65 eV"}}, "failed": {"barrier for electrons": "an error in a change of 1.63 eV, against a bar of 0.50 and 1.60 for predicting no change"}}, "known_limit": "Against 12 measured cases on GaN and SiC, ten of this method's conduction edges were within about 0.8 eV, as often high as low. MgO's was about 3 eV too low, and that of an oxide of Al and Ti 1.5 eV too high. So a change in the barrier for electrons between insulators was no better than predicting none.", "caveats": ["By our own rule, a cell is partly crystallised if its cations' strongest Bragg peak is over half a perfect crystal's. Glassy ones have 0.15 to 0.4 of it, and some lie between.", "The hybrid's gaps of these glasses can miss those of real films by about 2 eV either way. Silica's is 9.9 eV against a measured 8.9 (Afanas'ev and Stesmans, 2000), and MgO's barriers on GaN are 2.3 eV for holes and 0.1 for electrons, against a measured 1.2 and 2.8 (Supardan and colleagues, 2019)."], "quench_ps": 13.8, "partly_crystallised": false, "density_g_cm3": 4.656, "optical_permittivity_zz": 2.958, "gap_ev": {"r2scan": 3.698, "hse06": 4.865, "dielectric_dependent_pbe0": 6.537, "dielectric_dependent_pbe0_with_vibrations": 6.21}, "cations": {"Ge": {"anions_around": 4.107, "median_bond_angstrom": 1.754}, "Hf": {"anions_around": 6.0, "median_bond_angstrom": 2.101}}, "largest_force_left_ev_angstrom": 0.058, "structure_from_learned_potential": {"lattice_angstrom": [[11.642, 0.0, 0.0], [0.0, 11.642, 0.0], [0.0, 0.0, 11.642]], "sites_fractional": [["O", 0.9497, 0.4955, 0.7777], ["Ge", 0.4214, 0.9989, 0.7669], ["Ge", 0.1398, 0.6047, 0.0907], ["O", 0.7226, 0.3084, 0.477], ["Ge", 0.6974, 0.6203, 0.5305], ["O", 0.1816, 0.4805, 0.1661], ["O", 0.2711, 0.3244, 0.7377], ["Ge", 0.5528, 0.3186, 0.9557], ["O", 0.268, 0.6301, 0.0121], ["O", 0.6599, 0.3456, 0.0599], ["Ge", 0.1955, 0.9372, 0.9006], ["O", 0.0619, 0.0011, 0.8987], ["O", 0.8561, 0.9586, 0.1174], ["Ge", 0.8055, 0.092, 0.1659], ["O", 0.8218, 0.5417, 0.5699], ["O", 0.7162, 0.7505, 0.6052], ["O", 0.5474, 0.882, 0.4366], ["O", 0.3747, 0.6368, 0.7781], ["O", 0.4327, 0.4937, 0.1261], ["Ge", 0.8088, 0.3412, 0.0656], ["O", 0.328, 0.4824, 0.568], ["O", 0.6737, 0.8635, 0.2397], ["Ge", 0.7586, 0.8433, 0.1166], ["O", 0.6137, 0.6173, 0.1458], ["O", 0.4371, 0.1396, 0.7095], ["O", 0.1698, 0.5664, 0.3991], ["O", 0.4765, 0.7374, 0.9482], ["Hf", 0.873, 0.5831, 0.9204], ["O", 0.0703, 0.3167, 0.8618], ["O", 0.6807, 0.1448, 0.6448], ["O", 0.0942, 0.7875, 0.4076], ["Ge", 0.3401, 0.9941, 0.1569], ["Hf", 0.3406, 0.2763, 0.5942], ["Hf", 0.5496, 0.5882, 0.9866], ["O", 0.9808, 0.7117, 0.5992], ["O", 0.0202, 0.5956, 0.0051], ["O", 0.5907, 0.2773, 0.2803], ["O", 0.6697, 0.8624, 0.9978], ["Hf", 0.5733, 0.3658, 0.4317], ["O", 0.4368, 0.2398, 0.4404], ["Ge", 0.1293, 0.063, 0.5626], ["O", 0.4539, 0.6953, 0.5588], ["O", 0.6165, 0.2388, 0.8473], ["O", 0.1093, 0.9178, 0.605], ["O", 0.8936, 0.1442, 0.5431], ["O", 0.4914, 0.985, 0.8978], ["Ge", 0.251, 0.6567, 0.8652], ["Ge", 0.3473, 0.6197, 0.6311], ["O", 0.1218, 0.707, 0.1973], ["O", 0.8475, 0.3341, 0.6828], ["Ge", 0.5693, 0.2184, 0.7082], ["Ge", 0.5094, 0.5538, 0.251], ["O", 0.8449, 0.4567, 0.1514], ["O", 0.215, 0.6914, 0.6161], ["Ge", 0.5493, 0.1897, 0.173], ["Hf", 0.8641, 0.8378, 0.62], ["O", 0.4699, 0.234, 0.0486], ["Ge", 0.9815, 0.0644, 0.7871], ["O", 0.9316, 0.61, 0.3226], ["O", 0.8662, 0.6931, 0.7882], ["Ge", 0.4446, 0.8439, 0.5379], ["Hf", 0.7822, 0.5862, 0.2383], ["O", 0.892, 0.9586, 0.732], ["O", 0.0774, 0.1298, 0.6864], ["O", 0.6361, 0.488, 0.3084], ["Ge", 0.0705, 0.6613, 0.3316], ["Ge", 0.9132, 0.052, 0.4268], ["O", 0.484, 0.9088, 0.6668], ["O", 0.7048, 0.5839, 0.9329], ["Ge", 0.5952, 0.7822, 0.3357], ["O", 0.6593, 0.0953, 0.1304], ["O", 0.2989, 0.2928, 0.2166], ["Ge", 0.2776, 0.4687, 0.4197], ["Ge", 0.1986, 0.3906, 0.8493], ["O", 0.2616, 0.9821, 0.0275], ["Ge", 0.7881, 0.2364, 0.587], ["Ge", 0.1774, 0.8073, 0.5287], ["Ge", 0.9283, 0.3243, 0.8104], ["O", 0.8403, 0.1074, 0.3103], ["O", 0.2744, 0.9868, 0.7812], ["O", 0.5102, 0.328, 0.6248], ["O", 0.8556, 0.3939, 0.9306], ["Ge", 0.9134, 0.5993, 0.6738], ["O", 0.1805, 0.7896, 0.8675], ["O", 0.8971, 0.1754, 0.8399], ["Ge", 0.5202, 0.8719, 0.9942], ["O", 0.2781, 0.3652, 0.9753], ["O", 0.4986, 0.4454, 0.9045], ["O", 0.2344, 0.3267, 0.4467], ["O", 0.4349, 0.1034, 0.2272], ["Ge", 0.303, 0.4042, 0.1176], ["O", 0.7075, 0.6863, 0.3846], ["O", 0.2628, 0.1257, 0.5286], ["O", 0.3075, 0.8758, 0.4874], ["O", 0.8247, 0.7087, 0.1172], ["O", 0.4136, 0.4719, 0.3522], ["O", 0.4761, 0.6942, 0.3049], ["O", 0.5926, 0.5182, 0.5286], ["Hf", 0.3074, 0.18, 0.3412], ["O", 0.174, 0.5364, 0.8149], ["O", 0.8714, 0.2105, 0.0991], ["O", 0.2481, 0.0271, 0.2688], ["O", 0.8694, 0.9171, 0.4711], ["O", 0.4529, 0.8974, 0.1281], ["O", 0.0643, 0.0706, 0.4251]]}, "structure_after_r2scan": {"lattice_angstrom": [[11.493, -0.291, -0.172], [-0.291, 11.568, -0.05], [-0.172, -0.05, 11.821]], "sites_fractional": [["O", 0.9825, 0.5035, 0.7496], ["Ge", 0.4199, 0.0002, 0.7706], ["Ge", 0.1402, 0.61, 0.0813], ["O", 0.7204, 0.3128, 0.4808], ["Ge", 0.6963, 0.6232, 0.526], ["O", 0.1541, 0.4657, 0.1222], ["O", 0.2873, 0.3303, 0.7422], ["Ge", 0.5608, 0.3357, 0.9611], ["O", 0.2747, 0.6662, 0.037], ["O", 0.6776, 0.3545, 0.0586], ["Ge", 0.1979, 0.9331, 0.8955], ["O", 0.0533, 0.9678, 0.8838], ["O", 0.8376, 0.9697, 0.1112], ["Ge", 0.8042, 0.1065, 0.1622], ["O", 0.8205, 0.5421, 0.5586], ["O", 0.7187, 0.7525, 0.6022], ["O", 0.526, 0.8798, 0.4425], ["O", 0.3883, 0.621, 0.7736], ["O", 0.4122, 0.4821, 0.1349], ["Ge", 0.828, 0.3585, 0.0601], ["O", 0.3242, 0.472, 0.5655], ["O", 0.6532, 0.8826, 0.2531], ["Ge", 0.742, 0.8518, 0.1397], ["O", 0.6123, 0.605, 0.138], ["O", 0.4438, 0.1403, 0.7153], ["O", 0.16, 0.5347, 0.3804], ["O", 0.4549, 0.7344, 0.938], ["Hf", 0.9042, 0.5888, 0.8827], ["O", 0.0823, 0.3146, 0.8522], ["O", 0.6824, 0.1496, 0.6517], ["O", 0.1284, 0.7729, 0.4006], ["Ge", 0.3246, 0.9931, 0.1571], ["Hf", 0.3392, 0.2753, 0.5967], ["Hf", 0.5884, 0.6204, 0.9756], ["O", 0.9946, 0.7104, 0.5632], ["O", 0.0225, 0.636, 0.9911], ["O", 0.5861, 0.2792, 0.2806], ["O", 0.6417, 0.8246, 0.0214], ["Hf", 0.5689, 0.3655, 0.4306], ["O", 0.4297, 0.2369, 0.4391], ["Ge", 0.1274, 0.0511, 0.5693], ["O", 0.4387, 0.6915, 0.554], ["O", 0.6212, 0.2682, 0.8456], ["O", 0.0808, 0.9058, 0.6052], ["O", 0.8929, 0.1517, 0.535], ["O", 0.488, 0.9839, 0.905], ["Ge", 0.2982, 0.6648, 0.8887], ["Ge", 0.3405, 0.6095, 0.6341], ["O", 0.1116, 0.6923, 0.1983], ["O", 0.8561, 0.3301, 0.6877], ["Ge", 0.5749, 0.2271, 0.7106], ["Ge", 0.5025, 0.5467, 0.2446], ["O", 0.8624, 0.4751, 0.1469], ["O", 0.2013, 0.6639, 0.6219], ["Ge", 0.5445, 0.1931, 0.1702], ["Hf", 0.8738, 0.8383, 0.6122], ["O", 0.4769, 0.2412, 0.0436], ["Ge", 0.979, 0.0536, 0.786], ["O", 0.9282, 0.6027, 0.3403], ["O", 0.8944, 0.7017, 0.7518], ["Ge", 0.4312, 0.8419, 0.551], ["Hf", 0.7828, 0.5859, 0.2454], ["O", 0.8729, 0.9613, 0.7225], ["O", 0.0743, 0.1213, 0.688], ["O", 0.6326, 0.4905, 0.3085], ["Ge", 0.073, 0.6482, 0.3317], ["Ge", 0.9116, 0.0565, 0.4228], ["O", 0.4829, 0.9034, 0.6809], ["O", 0.743, 0.6114, 0.9227], ["Ge", 0.5844, 0.7853, 0.3447], ["O", 0.6542, 0.1018, 0.131], ["O", 0.2697, 0.2873, 0.2228], ["Ge", 0.275, 0.4551, 0.4182], ["Ge", 0.2179, 0.3875, 0.8564], ["O", 0.2458, 0.9908, 0.0276], ["Ge", 0.7893, 0.2379, 0.5844], ["Ge", 0.1532, 0.7847, 0.5458], ["Ge", 0.9373, 0.3096, 0.8121], ["O", 0.8488, 0.117, 0.3039], ["O", 0.2711, 0.0072, 0.7867], ["O", 0.5134, 0.3274, 0.6205], ["O", 0.8773, 0.4008, 0.9214], ["Ge", 0.935, 0.5969, 0.6456], ["O", 0.2239, 0.7913, 0.8524], ["O", 0.9036, 0.1638, 0.8482], ["Ge", 0.4975, 0.8704, 0.0004], ["O", 0.2875, 0.3373, 0.979], ["O", 0.5178, 0.4707, 0.9224], ["O", 0.2263, 0.3121, 0.4494], ["O", 0.4205, 0.11, 0.2167], ["Ge", 0.2841, 0.3911, 0.1174], ["O", 0.7018, 0.6947, 0.3858], ["O", 0.2633, 0.1173, 0.5399], ["O", 0.2869, 0.8769, 0.5382], ["O", 0.8174, 0.7299, 0.161], ["O", 0.4121, 0.465, 0.3561], ["O", 0.4728, 0.6886, 0.2927], ["O", 0.5869, 0.5196, 0.5265], ["Hf", 0.2926, 0.1743, 0.3446], ["O", 0.2016, 0.5364, 0.8647], ["O", 0.8781, 0.2236, 0.0968], ["O", 0.2393, 0.0145, 0.2725], ["O", 0.8626, 0.9204, 0.4649], ["O", 0.4311, 0.8923, 0.1285], ["O", 0.0661, 0.0696, 0.4306]]}, "run_times": ["r²SCAN and HSE06 on the channel's crystal in our DFT code (4 atoms): 11 s on 16 vCPUs (Intel Xeon).", "melt, quench and vibrations of the glass with PET-MAD, 6 runs (105 atoms): 1,583 to 1,987 s each on 4 vCPUs (AMD EPYC).", "r²SCAN relaxation of the glass in our DFT code, 6 runs (105 atoms): 256 to 707 s each on 16 vCPUs (Intel Xeon).", "levels of the glass in our DFT code, once with HSE06 and twice with dielectric-dependent PBE0, 6 runs (105 atoms): 606 to 902 s each on 16 vCPUs (Intel Xeon).", "melt and quench of the insulator on the channel with PET-MAD, 10 runs (297 atoms): 825 to 1,916 s each on 16 vCPUs (AMD EPYC, Intel Xeon).", "r²SCAN relaxation of the stack in our DFT code, 10 runs (387 atoms): 425 to 1,431 s each on 16 vCPUs (Intel Xeon)."]}